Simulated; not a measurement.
{"material": "amorphous Si₀.₉B₀.₁O₀.₄₃N₁.₀₁ on 4H-SiC", "family": "amorphous insulators on GaN and silicon carbide", "design": {"channel": "4H-SiC", "host": "Si", "guest": "B", "share": 0.1, "nitrogen": 0.7}, "what": "one periodic stack of amorphous Si₀.₉B₀.₁O₀.₄₃N₁.₀₁ and 4H-SiC(0001), with two interfaces", "formula": "B5C120H24N57O24Si165", "method": "Quenched from the melt with the learned potential PET-MAD, and partly relaxed in r²SCAN with the channel's inner planes held. The barriers use this stack's line-up, HSE06 edges for the channel, and dielectric-dependent PBE0 edges for the vibrating glass. The channel is two mirrored halves, whose backs are capped with hydrogen and face each other across a gap.", "check_against_measurements": {"summary": "Barriers for holes were compared with 18 photoemission values from three groups, mostly of simple oxides on GaN. A change of insulator within one group's values was 0.63 eV off, against 1.03 eV for predicting no change, but among the metal oxides alone it was hardly better than predicting no change. Barriers for electrons failed the same check (1.6 eV off, no better than no change), and oxynitrides, the interface's own dipole and the other properties are unchecked.", "properties": {"barrier for holes": {"bar": "missed, with an error in a change of 0.63 eV, where 0.5 was allowed and predicting no change gives 1.03", "least_change_taken_as_resolved": "0.65 eV"}}, "failed": {"barrier for electrons": "an error in a change of 1.63 eV, against a bar of 0.50 and 1.60 for predicting no change"}}, "known_limit": "Against 12 measured cases on GaN and SiC, ten of this method's conduction edges were within about 0.8 eV, as often high as low. MgO's was about 3 eV too low, and that of an oxide of Al and Ti 1.5 eV too high. So a change in the barrier for electrons between insulators was no better than predicting none.", "caveats": ["By our own rule, a cell is partly crystallised if its cations' strongest Bragg peak is over half a perfect crystal's. Glassy ones have 0.15 to 0.4 of it, and some lie between.", "The hybrid's gaps of these glasses can miss those of real films by about 2 eV either way. Silica's is 9.9 eV against a measured 8.9 (Afanas'ev and Stesmans, 2000), and MgO's barriers on GaN are 2.3 eV for holes and 0.1 for electrons, against a measured 1.2 and 2.8 (Supardan and colleagues, 2019)."], "quench_ps": 13.8, "partly_crystallised": false, "strongest_bragg_peak_of_the_cations": 0.204, "barriers_ev": {"electrons": 1.829, "holes": 0.868}, "r2scan_gap_at_one_k_point_ev": 0.189, "largest_force_left_ev_angstrom": 1.075, "structure_from_learned_potential": {"lattice_angstrom": [[9.228, 5.328, 0.0], [-9.228, 5.328, 0.0], [0.0, 0.0, 45.026]], "sites_fractional": [["Si", 0.0051, 0.5103, 0.6071], ["Si", 0.1661, 0.8465, 0.6083], ["Si", 0.0001, 0.0126, 0.609], ["Si", 0.1691, 0.3447, 0.6069], ["Si", 0.3369, 0.6736, 0.6082], ["Si", 0.3341, 0.1806, 0.6136], ["Si", 0.5049, 0.5066, 0.6061], ["Si", 0.6715, 0.8404, 0.6107], ["Si", 0.5094, 0.0114, 0.6103], ["Si", 0.6707, 0.3372, 0.607], ["Si", 0.8307, 0.6665, 0.6072], ["Si", 0.8383, 0.1756, 0.6068], ["C", 0.1718, 0.6795, 0.5949], ["C", 0.3372, 0.0113, 0.5984], ["C", 0.1699, 0.1762, 0.5954], ["C", 0.3359, 0.5066, 0.594], ["C", 0.5037, 0.8409, 0.5963], ["C", 0.5005, 0.3361, 0.5952], ["C", 0.6702, 0.675, 0.5937], ["C", 0.8339, 0.0057, 0.5949], ["C", 0.6706, 0.1721, 0.5936], ["C", 0.8367, 0.5039, 0.5931], ["C", 0.9983, 0.8409, 0.5953], ["C", 0.0042, 0.3428, 0.5936], ["Si", 0.1679, 0.6696, 0.5525], ["Si", 0.3342, 0.0024, 0.5538], ["Si", 0.1679, 0.1686, 0.5529], ["Si", 0.3335, 0.5006, 0.5521], ["Si", 0.5009, 0.8348, 0.5533], ["Si", 0.499, 0.3326, 0.5529], ["Si", 0.6676, 0.6686, 0.5523], ["Si", 0.8329, 0.9999, 0.5528], ["Si", 0.6672, 0.1673, 0.5522], ["Si", 0.8337, 0.5002, 0.5519], ["Si", 0.9992, 0.8346, 0.5527], ["Si", 0.0005, 0.3348, 0.5519], ["C", 0.1667, 0.5, 0.5389], ["C", 0.3333, 0.8333, 0.5389], ["C", 0.1667, 1.0, 0.5389], ["C", 0.3333, 0.3333, 0.5389], ["C", 0.5, 0.6667, 0.5389], ["C", 0.5, 0.1667, 0.5389], ["C", 0.6667, 0.5, 0.5389], ["C", 0.8333, 0.8333, 0.5389], ["C", 0.6667, 1.0, 0.5389], ["C", 0.8333, 0.3333, 0.5389], ["C", 0.0, 0.6667, 0.5389], ["C", 0.0, 0.1667, 0.5389], ["Si", 0.1667, 0.5, 0.4968], ["Si", 0.3333, 0.8333, 0.4968], ["Si", 0.1667, 1.0, 0.4968], ["Si", 0.3333, 0.3333, 0.4968], ["Si", 0.5, 0.6667, 0.4968], ["Si", 0.5, 0.1667, 0.4968], ["Si", 0.6667, 0.5, 0.4968], ["Si", 0.8333, 0.8333, 0.4968], ["Si", 0.6667, 1.0, 0.4968], ["Si", 0.8333, 0.3333, 0.4968], ["Si", 0.0, 0.6667, 0.4968], ["Si", 0.0, 0.1667, 0.4968], ["C", 0.1667, 0.6667, 0.4828], ["C", 0.3333, 0.0, 0.4828], ["C", 0.1667, 0.1667, 0.4828], ["C", 0.3333, 0.5, 0.4828], ["C", 0.5, 0.8333, 0.4828], ["C", 0.5, 0.3333, 0.4828], ["C", 0.6667, 0.6667, 0.4828], ["C", 0.8333, 0.0, 0.4828], ["C", 0.6667, 0.1667, 0.4828], ["C", 0.8333, 0.5, 0.4828], ["C", 0.0, 0.8333, 0.4828], ["C", 0.0, 0.3333, 0.4828], ["Si", 0.1667, 0.6667, 0.4409], ["Si", 0.3333, 0.0, 0.4409], ["Si", 0.1667, 0.1667, 0.4409], ["Si", 0.3333, 0.5, 0.4409], ["Si", 0.5, 0.8333, 0.4409], ["Si", 0.5, 0.3333, 0.4409], ["Si", 0.6667, 0.6667, 0.4409], ["Si", 0.8333, 0.0, 0.4409], ["Si", 0.6667, 0.1667, 0.4409], ["Si", 0.8333, 0.5, 0.4409], ["Si", 0.0, 0.8333, 0.4409], ["Si", 0.0, 0.3333, 0.4409], ["C", 1.0, 0.5, 0.427], ["C", 0.1667, 0.8333, 0.427], ["C", 0.0, 0.0, 0.427], ["C", 0.1667, 0.3333, 0.427], ["C", 0.3333, 0.6667, 0.427], ["C", 0.3333, 0.1667, 0.427], ["C", 0.5, 0.5, 0.427], ["C", 0.6667, 0.8333, 0.427], ["C", 0.5, 1.0, 0.427], ["C", 0.6667, 0.3333, 0.427], ["C", 0.8333, 0.6667, 0.427], ["C", 0.8333, 0.1667, 0.427], ["Si", 1.0, 0.5, 0.385], ["Si", 0.1667, 0.8333, 0.385], ["Si", 0.0, 0.0, 0.385], ["Si", 0.1667, 0.3333, 0.385], ["Si", 0.3333, 0.6667, 0.385], ["Si", 0.3333, 0.1667, 0.385], ["Si", 0.5, 0.5, 0.385], ["Si", 0.6667, 0.8333, 0.385], ["Si", 0.5, 1.0, 0.385], ["Si", 0.6667, 0.3333, 0.385], ["Si", 0.8333, 0.6667, 0.385], ["Si", 0.8333, 0.1667, 0.385], ["C", 0.1667, 0.6667, 0.3709], ["C", 0.3333, 0.0, 0.3709], ["C", 0.1667, 0.1667, 0.3709], ["C", 0.3333, 0.5, 0.3709], ["C", 0.5, 0.8333, 0.3709], ["C", 0.5, 0.3333, 0.3709], ["C", 0.6667, 0.6667, 0.3709], ["C", 0.8333, 0.0, 0.3709], ["C", 0.6667, 0.1667, 0.3709], ["C", 0.8333, 0.5, 0.3709], ["C", 0.0, 0.8333, 0.3709], ["C", 0.0, 0.3333, 0.3709], ["H", 0.1667, 0.6667, 0.3472], ["H", 0.3333, 0.0, 0.3472], ["H", 0.1667, 0.1667, 0.3472], ["H", 0.3333, 0.5, 0.3472], ["H", 0.5, 0.8333, 0.3472], ["H", 0.5, 0.3333, 0.3472], ["H", 0.6667, 0.6667, 0.3472], ["H", 0.8333, 0.0, 0.3472], ["H", 0.6667, 0.1667, 0.3472], ["H", 0.8333, 0.5, 0.3472], ["H", 0.0, 0.8333, 0.3472], ["H", 0.0, 0.3333, 0.3472], ["Si", 0.0015, 0.5005, 0.0005], ["Si", 0.1681, 0.8352, 0.9967], ["Si", 0.9945, 0.0003, 0.0032], ["Si", 0.1618, 0.3277, 0.9997], ["Si", 0.344, 0.6673, 0.9989], ["Si", 0.323, 0.1583, 0.9975], ["Si", 0.5031, 0.4976, 0.9998], ["Si", 0.6675, 0.8324, 0.002], ["Si", 0.5034, 0.9943, 0.998], ["Si", 0.6719, 0.3353, 0.9978], ["Si", 0.8334, 0.6684, 0.0011], ["Si", 0.8322, 0.1682, 0.0005], ["C", 0.171, 0.6687, 0.0114], ["C", 0.3349, 0.9983, 0.0123], ["C", 0.164, 0.1654, 0.015], ["C", 0.3318, 0.4938, 0.0127], ["C", 0.5022, 0.8326, 0.0156], ["C", 0.4982, 0.327, 0.0121], ["C", 0.6656, 0.6646, 0.0156], ["C", 0.8313, 0.0023, 0.0157], ["C", 0.6663, 0.1678, 0.0128], ["C", 0.8345, 0.5014, 0.0144], ["C", 0.0013, 0.8343, 0.0141], ["C", 0.0005, 0.3337, 0.0149], ["Si", 0.168, 0.6681, 0.0547], ["Si", 0.3338, 0.9999, 0.0547], ["Si", 0.1671, 0.1668, 0.0564], ["Si", 0.333, 0.4989, 0.0552], ["Si", 0.5001, 0.8333, 0.0562], ["Si", 0.4994, 0.331, 0.0549], ["Si", 0.666, 0.666, 0.0564], ["Si", 0.8328, 0.0007, 0.0568], ["Si", 0.6662, 0.167, 0.0552], ["Si", 0.8331, 0.5, 0.0559], ["Si", 0.0006, 0.8333, 0.0559], ["Si", 0.0003, 0.3335, 0.0562], ["C", 0.1667, 0.5, 0.0698], ["C", 0.3333, 0.8333, 0.0698], ["C", 0.1667, 1.0, 0.0698], ["C", 0.3333, 0.3333, 0.0698], ["C", 0.5, 0.6667, 0.0698], ["C", 0.5, 0.1667, 0.0698], ["C", 0.6667, 0.5, 0.0698], ["C", 0.8333, 0.8333, 0.0698], ["C", 0.6667, 1.0, 0.0698], ["C", 0.8333, 0.3333, 0.0698], ["C", 0.0, 0.6667, 0.0698], ["C", 0.0, 0.1667, 0.0698], ["Si", 0.1667, 0.5, 0.1118], ["Si", 0.3333, 0.8333, 0.1118], ["Si", 0.1667, 1.0, 0.1118], ["Si", 0.3333, 0.3333, 0.1118], ["Si", 0.5, 0.6667, 0.1118], ["Si", 0.5, 0.1667, 0.1118], ["Si", 0.6667, 0.5, 0.1118], ["Si", 0.8333, 0.8333, 0.1118], ["Si", 0.6667, 1.0, 0.1118], ["Si", 0.8333, 0.3333, 0.1118], ["Si", 0.0, 0.6667, 0.1118], ["Si", 0.0, 0.1667, 0.1118], ["C", 0.1667, 0.6667, 0.1258], ["C", 0.3333, 0.0, 0.1258], ["C", 0.1667, 0.1667, 0.1258], ["C", 0.3333, 0.5, 0.1258], ["C", 0.5, 0.8333, 0.1258], ["C", 0.5, 0.3333, 0.1258], ["C", 0.6667, 0.6667, 0.1258], ["C", 0.8333, 0.0, 0.1258], ["C", 0.6667, 0.1667, 0.1258], ["C", 0.8333, 0.5, 0.1258], ["C", 0.0, 0.8333, 0.1258], ["C", 0.0, 0.3333, 0.1258], ["Si", 0.1667, 0.6667, 0.1678], ["Si", 0.3333, 0.0, 0.1678], ["Si", 0.1667, 0.1667, 0.1678], ["Si", 0.3333, 0.5, 0.1678], ["Si", 0.5, 0.8333, 0.1678], ["Si", 0.5, 0.3333, 0.1678], ["Si", 0.6667, 0.6667, 0.1678], ["Si", 0.8333, 0.0, 0.1678], ["Si", 0.6667, 0.1667, 0.1678], ["Si", 0.8333, 0.5, 0.1678], ["Si", 0.0, 0.8333, 0.1678], ["Si", 0.0, 0.3333, 0.1678], ["C", 1.0, 0.5, 0.1816], ["C", 0.1667, 0.8333, 0.1816], ["C", 0.0, 0.0, 0.1816], ["C", 0.1667, 0.3333, 0.1816], ["C", 0.3333, 0.6667, 0.1816], ["C", 0.3333, 0.1667, 0.1816], ["C", 0.5, 0.5, 0.1816], ["C", 0.6667, 0.8333, 0.1816], ["C", 0.5, 1.0, 0.1816], ["C", 0.6667, 0.3333, 0.1816], ["C", 0.8333, 0.6667, 0.1816], ["C", 0.8333, 0.1667, 0.1816], ["Si", 1.0, 0.5, 0.2237], ["Si", 0.1667, 0.8333, 0.2237], ["Si", 0.0, 0.0, 0.2237], ["Si", 0.1667, 0.3333, 0.2237], ["Si", 0.3333, 0.6667, 0.2237], ["Si", 0.3333, 0.1667, 0.2237], ["Si", 0.5, 0.5, 0.2237], ["Si", 0.6667, 0.8333, 0.2237], ["Si", 0.5, 1.0, 0.2237], ["Si", 0.6667, 0.3333, 0.2237], ["Si", 0.8333, 0.6667, 0.2237], ["Si", 0.8333, 0.1667, 0.2237], ["C", 0.1667, 0.6667, 0.2377], ["C", 0.3333, 0.0, 0.2377], ["C", 0.1667, 0.1667, 0.2377], ["C", 0.3333, 0.5, 0.2377], ["C", 0.5, 0.8333, 0.2377], ["C", 0.5, 0.3333, 0.2377], ["C", 0.6667, 0.6667, 0.2377], ["C", 0.8333, 0.0, 0.2377], ["C", 0.6667, 0.1667, 0.2377], ["C", 0.8333, 0.5, 0.2377], ["C", 0.0, 0.8333, 0.2377], ["C", 0.0, 0.3333, 0.2377], ["H", 0.1667, 0.6667, 0.2615], ["H", 0.3333, 0.0, 0.2615], ["H", 0.1667, 0.1667, 0.2615], ["H", 0.3333, 0.5, 0.2615], ["H", 0.5, 0.8333, 0.2615], ["H", 0.5, 0.3333, 0.2615], ["H", 0.6667, 0.6667, 0.2615], ["H", 0.8333, 0.0, 0.2615], ["H", 0.6667, 0.1667, 0.2615], ["H", 0.8333, 0.5, 0.2615], ["H", 0.0, 0.8333, 0.2615], ["H", 0.0, 0.3333, 0.2615], ["N", 0.8415, 0.8327, 0.912], ["N", 0.9502, 0.3626, 0.9128], ["O", 0.4328, 0.2809, 0.9187], ["Si", 0.7196, 0.0804, 0.7205], ["Si", 0.0389, 0.8873, 0.8293], ["Si", 0.643, 0.3019, 0.8455], ["Si", 0.1088, 0.5293, 0.9055], ["N", 0.1619, 0.8695, 0.9597], ["N", 0.6652, 0.5447, 0.9122], ["Si", 0.4974, 0.6544, 0.6585], ["Si", 0.4124, 0.7452, 0.7963], ["B", 0.7574, 0.6887, 0.8989], ["N", 0.9247, 0.4959, 0.74], ["B", 0.0831, 0.6978, 0.868], ["N", 0.162, 0.5219, 0.7009], ["O", 0.5492, 0.0438, 0.646], ["O", 0.6179, 0.2603, 0.738], ["Si", 0.405, 0.2714, 0.6892], ["Si", 0.4168, 0.5683, 0.8428], ["N", 0.0305, 0.0919, 0.7513], ["N", 0.9722, 0.135, 0.91], ["N", 0.3002, 0.817, 0.7957], ["N", 0.7092, 0.3666, 0.9587], ["N", 0.6798, 0.8401, 0.9641], ["N", 0.0119, 0.0461, 0.6474], ["Si", 0.7076, 0.831, 0.8095], ["O", 0.73, 0.1934, 0.6938], ["N", 0.8249, 0.1936, 0.7492], ["N", 0.689, 0.1955, 0.8299], ["N", 0.1276, 0.376, 0.7566], ["O", 0.4569, 0.9639, 0.8455], ["N", 0.3998, 0.6809, 0.9636], ["Si", 0.1341, 0.118, 0.7838], ["N", 0.6723, 0.3341, 0.6457], ["B", 0.965, 0.2503, 0.8941], ["Si", 0.6588, 0.4829, 0.6589], ["N", 0.9837, 0.0043, 0.9636], ["N", 0.2368, 0.4434, 0.8246], ["Si", 0.8594, 0.3442, 0.9465], ["Si", 0.0799, 0.6074, 0.7202], ["N", 0.7478, 0.4794, 0.8348], ["N", 0.3054, 0.179, 0.6529], ["Si", 0.8212, 0.8307, 0.9492], ["Si", 0.8589, 0.4675, 0.8091], ["N", 0.6524, 0.8201, 0.649], ["Si", 0.9901, 0.6662, 0.6586], ["N", 0.8203, 0.676, 0.9631], ["O", 0.3729, 0.5976, 0.777], ["N", 0.8485, 0.1882, 0.9621], ["Si", 0.9972, 0.1933, 0.661], ["Si", 0.1673, 0.03, 0.9525], ["B", 0.5373, 0.826, 0.9532], ["O", 0.5467, 0.9953, 0.727], ["N", 0.8263, 0.6314, 0.6451], ["N", 0.195, 0.6926, 0.9233], ["N", 0.8467, 0.1884, 0.6452], ["Si", 0.6933, 0.191, 0.6594], ["N", 0.5084, 0.819, 0.9191], ["N", 0.016, 0.684, 0.6946], ["O", 0.6121, 0.1451, 0.9121], ["Si", 0.5214, 0.5292, 0.7131], ["Si", 0.4743, 0.1038, 0.7302], ["O", 0.1371, 0.2927, 0.9634], ["N", 0.879, 0.7382, 0.745], ["Si", 0.4683, 0.162, 0.9019], ["N", 0.5824, 0.4305, 0.6927], ["N", 0.092, 0.5629, 0.8681], ["O", 0.9918, 0.4847, 0.9646], ["Si", 0.9869, 0.0602, 0.7155], ["N", 0.0265, 0.0112, 0.8563], ["Si", 0.9442, 0.1057, 0.8398], ["O", 0.7256, 0.8039, 0.7727], ["Si", 0.5075, 0.4143, 0.8924], ["Si", 0.9849, 0.1641, 0.9478], ["Si", 0.6202, 0.0158, 0.8282], ["O", 0.7522, 0.3697, 0.7833], ["N", 0.8599, 0.7888, 0.8183], ["N", 0.3653, 0.6978, 0.835], ["N", 0.1361, 0.8016, 0.8435], ["O", 0.0441, 0.7464, 0.8928], ["O", 0.1269, 0.8515, 0.647], ["Si", 0.0833, 0.4301, 0.843], ["Si", 0.505, 0.9764, 0.9245], ["N", 0.3575, 0.9787, 0.9092], ["Si", 0.1731, 0.5265, 0.6626], ["N", 0.3867, 0.1186, 0.7014], ["N", 0.0084, 0.1567, 0.8026], ["O", 0.9816, 0.4251, 0.8157], ["N", 0.3417, 0.3857, 0.7099], ["Si", 0.6808, 0.5122, 0.9483], ["N", 0.1362, 0.0007, 0.9157], ["N", 0.5359, 0.6806, 0.6954], ["O", 0.2503, 0.5074, 0.9122], ["N", 0.5206, 0.5154, 0.6438], ["N", 0.0653, 0.9662, 0.7003], ["N", 0.5808, 0.8904, 0.7987], ["O", 0.1421, 0.3577, 0.6463], ["O", 0.9534, 0.6291, 0.7949], ["N", 0.0495, 0.2245, 0.6976], ["Si", 0.9502, 0.7871, 0.7102], ["N", 0.7953, 0.9792, 0.7076], ["N", 0.1442, 0.9693, 0.7956], ["O", 0.6107, 0.5893, 0.7438], ["N", 0.4377, 0.4903, 0.8721], ["N", 0.0365, 0.5436, 0.6457], ["N", 0.5848, 0.647, 0.8235], ["O", 0.2832, 0.2829, 0.7839], ["Si", 0.1784, 0.3783, 0.7186], ["Si", 0.7078, 0.8256, 0.6862], ["Si", 0.2554, 0.4252, 0.7862], ["Si", 0.3052, 0.8244, 0.8338], ["Si", 0.1482, 0.0219, 0.6656], ["Si", 0.2359, 0.8956, 0.773], ["O", 0.5317, 0.4887, 0.9646], ["Si", 0.9741, 0.206, 0.7669], ["Si", 0.3419, 0.6699, 0.9281], ["O", 0.8064, 0.7516, 0.691], ["O", 0.3623, 0.041, 0.758], ["Si", 0.9963, 0.9893, 0.8954], ["O", 0.767, 0.6894, 0.8697], ["N", 0.5206, 0.9643, 0.962], ["N", 0.9911, 0.2636, 0.8619], ["N", 0.7624, 0.9815, 0.8366], ["B", 0.7339, 0.7114, 0.7543], ["Si", 0.1776, 0.8471, 0.9191], ["N", 0.5256, 0.2789, 0.8717], ["Si", 0.961, 0.6516, 0.7599], ["Si", 0.7811, 0.3321, 0.7506], ["N", 0.337, 0.645, 0.6469], ["N", 0.1363, 0.7526, 0.7467], ["Si", 0.7325, 0.6367, 0.8362]]}, "structure_after_r2scan": {"lattice_angstrom": [[9.228, 5.328, 0.0], [-9.228, 5.328, 0.0], [0.0, 0.0, 45.026]], "sites_fractional": [["Si", 0.0032, 0.5055, 0.6067], ["Si", 0.166, 0.8408, 0.6087], ["Si", 0.0024, 0.0084, 0.6105], ["Si", 0.1672, 0.3396, 0.6068], ["Si", 0.3341, 0.6688, 0.6081], ["Si", 0.333, 0.1791, 0.6129], ["Si", 0.5042, 0.5036, 0.606], ["Si", 0.6694, 0.8366, 0.6107], ["Si", 0.5079, 0.0085, 0.6102], ["Si", 0.6703, 0.3349, 0.607], ["Si", 0.8307, 0.6646, 0.6071], ["Si", 0.8376, 0.1711, 0.6069], ["C", 0.1706, 0.6751, 0.5945], ["C", 0.3362, 0.0084, 0.5984], ["C", 0.1686, 0.1725, 0.5951], ["C", 0.3346, 0.5027, 0.5939], ["C", 0.5017, 0.8376, 0.5962], ["C", 0.501, 0.3345, 0.5948], ["C", 0.6694, 0.6724, 0.5936], ["C", 0.8348, 0.0019, 0.5954], ["C", 0.6701, 0.1694, 0.5935], ["C", 0.8357, 0.5014, 0.5928], ["C", 0.9992, 0.8381, 0.5955], ["C", 0.0029, 0.3388, 0.5934], ["Si", 0.1678, 0.6688, 0.5524], ["Si", 0.3339, 0.0017, 0.5539], ["Si", 0.1674, 0.1678, 0.553], ["Si", 0.3332, 0.4998, 0.5521], ["Si", 0.5004, 0.8342, 0.5533], ["Si", 0.4992, 0.3324, 0.5528], ["Si", 0.6677, 0.6683, 0.5523], ["Si", 0.8332, 0.9992, 0.5531], ["Si", 0.6673, 0.1669, 0.5522], ["Si", 0.8337, 0.4997, 0.5518], ["Si", 0.9993, 0.8343, 0.553], ["Si", 0.0002, 0.3341, 0.5519], ["C", 0.1667, 0.5, 0.5389], ["C", 0.3333, 0.8333, 0.5389], ["C", 0.1667, 1.0, 0.5389], ["C", 0.3333, 0.3333, 0.5389], ["C", 0.5, 0.6667, 0.5389], ["C", 0.5, 0.1667, 0.5389], ["C", 0.6667, 0.5, 0.5389], ["C", 0.8333, 0.8333, 0.5389], ["C", 0.6667, 1.0, 0.5389], ["C", 0.8333, 0.3333, 0.5389], ["C", 0.0, 0.6667, 0.5389], ["C", 0.0, 0.1667, 0.5389], ["Si", 0.1667, 0.5, 0.4968], ["Si", 0.3333, 0.8333, 0.4968], ["Si", 0.1667, 1.0, 0.4968], ["Si", 0.3333, 0.3333, 0.4968], ["Si", 0.5, 0.6667, 0.4968], ["Si", 0.5, 0.1667, 0.4968], ["Si", 0.6667, 0.5, 0.4968], ["Si", 0.8333, 0.8333, 0.4968], ["Si", 0.6667, 1.0, 0.4968], ["Si", 0.8333, 0.3333, 0.4968], ["Si", 0.0, 0.6667, 0.4968], ["Si", 0.0, 0.1667, 0.4968], ["C", 0.1667, 0.6667, 0.4828], ["C", 0.3333, 0.0, 0.4828], ["C", 0.1667, 0.1667, 0.4828], ["C", 0.3333, 0.5, 0.4828], ["C", 0.5, 0.8333, 0.4828], ["C", 0.5, 0.3333, 0.4828], ["C", 0.6667, 0.6667, 0.4828], ["C", 0.8333, 0.0, 0.4828], ["C", 0.6667, 0.1667, 0.4828], ["C", 0.8333, 0.5, 0.4828], ["C", 0.0, 0.8333, 0.4828], ["C", 0.0, 0.3333, 0.4828], ["Si", 0.1667, 0.6667, 0.4409], ["Si", 0.3333, 0.0, 0.4409], ["Si", 0.1667, 0.1667, 0.4409], ["Si", 0.3333, 0.5, 0.4409], ["Si", 0.5, 0.8333, 0.4409], ["Si", 0.5, 0.3333, 0.4409], ["Si", 0.6667, 0.6667, 0.4409], ["Si", 0.8333, 0.0, 0.4409], ["Si", 0.6667, 0.1667, 0.4409], ["Si", 0.8333, 0.5, 0.4409], ["Si", 0.0, 0.8333, 0.4409], ["Si", 0.0, 0.3333, 0.4409], ["C", 1.0, 0.5, 0.427], ["C", 0.1667, 0.8333, 0.427], ["C", 0.0, 0.0, 0.427], ["C", 0.1667, 0.3333, 0.427], ["C", 0.3333, 0.6667, 0.427], ["C", 0.3333, 0.1667, 0.427], ["C", 0.5, 0.5, 0.427], ["C", 0.6667, 0.8333, 0.427], ["C", 0.5, 1.0, 0.427], ["C", 0.6667, 0.3333, 0.427], ["C", 0.8333, 0.6667, 0.427], ["C", 0.8333, 0.1667, 0.427], ["Si", 1.0, 0.5, 0.385], ["Si", 0.1667, 0.8333, 0.385], ["Si", 0.0, 0.0, 0.385], ["Si", 0.1667, 0.3333, 0.385], ["Si", 0.3333, 0.6667, 0.385], ["Si", 0.3333, 0.1667, 0.385], ["Si", 0.5, 0.5, 0.385], ["Si", 0.6667, 0.8333, 0.385], ["Si", 0.5, 1.0, 0.385], ["Si", 0.6667, 0.3333, 0.385], ["Si", 0.8333, 0.6667, 0.385], ["Si", 0.8333, 0.1667, 0.385], ["C", 0.1667, 0.6667, 0.3709], ["C", 0.3333, 0.0, 0.3709], ["C", 0.1667, 0.1667, 0.3709], ["C", 0.3333, 0.5, 0.3709], ["C", 0.5, 0.8333, 0.3709], ["C", 0.5, 0.3333, 0.3709], ["C", 0.6667, 0.6667, 0.3709], ["C", 0.8333, 0.0, 0.3709], ["C", 0.6667, 0.1667, 0.3709], ["C", 0.8333, 0.5, 0.3709], ["C", 0.0, 0.8333, 0.3709], ["C", 0.0, 0.3333, 0.3709], ["H", 0.1667, 0.6667, 0.3472], ["H", 0.3333, 0.0, 0.3472], ["H", 0.1667, 0.1667, 0.3472], ["H", 0.3333, 0.5, 0.3472], ["H", 0.5, 0.8333, 0.3472], ["H", 0.5, 0.3333, 0.3472], ["H", 0.6667, 0.6667, 0.3472], ["H", 0.8333, 0.0, 0.3472], ["H", 0.6667, 0.1667, 0.3472], ["H", 0.8333, 0.5, 0.3472], ["H", 0.0, 0.8333, 0.3472], ["H", 0.0, 0.3333, 0.3472], ["Si", 0.9985, 0.4961, 0.0006], ["Si", 0.1645, 0.8304, 0.9969], ["Si", 0.9912, 0.9953, 0.0035], ["Si", 0.1585, 0.3233, 0.9999], ["Si", 0.3391, 0.662, 0.9992], ["Si", 0.3198, 0.1548, 0.9979], ["Si", 0.4999, 0.4938, 0.0001], ["Si", 0.6641, 0.8282, 0.0021], ["Si", 0.4994, 0.9897, 0.998], ["Si", 0.6683, 0.331, 0.9983], ["Si", 0.8306, 0.6641, 0.0011], ["Si", 0.8291, 0.1641, 0.001], ["C", 0.1675, 0.6644, 0.0115], ["C", 0.332, 0.9944, 0.0122], ["C", 0.161, 0.1614, 0.015], ["C", 0.3289, 0.4898, 0.0128], ["C", 0.4987, 0.8285, 0.0154], ["C", 0.4956, 0.3238, 0.0123], ["C", 0.6634, 0.6613, 0.0155], ["C", 0.8285, 0.9982, 0.0156], ["C", 0.6627, 0.1633, 0.0129], ["C", 0.8321, 0.4977, 0.0143], ["C", 0.9986, 0.8303, 0.0141], ["C", 0.998, 0.3303, 0.0149], ["Si", 0.1673, 0.6672, 0.0548], ["Si", 0.3335, 0.9992, 0.0547], ["Si", 0.1664, 0.1661, 0.0563], ["Si", 0.3323, 0.4979, 0.0553], ["Si", 0.4996, 0.8326, 0.0562], ["Si", 0.4989, 0.3303, 0.055], ["Si", 0.6656, 0.6654, 0.0564], ["Si", 0.8323, 0.0001, 0.0567], ["Si", 0.6655, 0.1663, 0.0553], ["Si", 0.8327, 0.4995, 0.0559], ["Si", 0.0001, 0.8326, 0.0559], ["Si", 0.0, 0.3329, 0.0561], ["C", 0.1667, 0.5, 0.0698], ["C", 0.3333, 0.8333, 0.0698], ["C", 0.1667, 1.0, 0.0698], ["C", 0.3333, 0.3333, 0.0698], ["C", 0.5, 0.6667, 0.0698], ["C", 0.5, 0.1667, 0.0698], ["C", 0.6667, 0.5, 0.0698], ["C", 0.8333, 0.8333, 0.0698], ["C", 0.6667, 1.0, 0.0698], ["C", 0.8333, 0.3333, 0.0698], ["C", 0.0, 0.6667, 0.0698], ["C", 0.0, 0.1667, 0.0698], ["Si", 0.1667, 0.5, 0.1118], ["Si", 0.3333, 0.8333, 0.1118], ["Si", 0.1667, 1.0, 0.1118], ["Si", 0.3333, 0.3333, 0.1118], ["Si", 0.5, 0.6667, 0.1118], ["Si", 0.5, 0.1667, 0.1118], ["Si", 0.6667, 0.5, 0.1118], ["Si", 0.8333, 0.8333, 0.1118], ["Si", 0.6667, 1.0, 0.1118], ["Si", 0.8333, 0.3333, 0.1118], ["Si", 0.0, 0.6667, 0.1118], ["Si", 0.0, 0.1667, 0.1118], ["C", 0.1667, 0.6667, 0.1258], ["C", 0.3333, 0.0, 0.1258], ["C", 0.1667, 0.1667, 0.1258], ["C", 0.3333, 0.5, 0.1258], ["C", 0.5, 0.8333, 0.1258], ["C", 0.5, 0.3333, 0.1258], ["C", 0.6667, 0.6667, 0.1258], ["C", 0.8333, 0.0, 0.1258], ["C", 0.6667, 0.1667, 0.1258], ["C", 0.8333, 0.5, 0.1258], ["C", 0.0, 0.8333, 0.1258], ["C", 0.0, 0.3333, 0.1258], ["Si", 0.1667, 0.6667, 0.1678], ["Si", 0.3333, 0.0, 0.1678], ["Si", 0.1667, 0.1667, 0.1678], ["Si", 0.3333, 0.5, 0.1678], ["Si", 0.5, 0.8333, 0.1678], ["Si", 0.5, 0.3333, 0.1678], ["Si", 0.6667, 0.6667, 0.1678], ["Si", 0.8333, 0.0, 0.1678], ["Si", 0.6667, 0.1667, 0.1678], ["Si", 0.8333, 0.5, 0.1678], ["Si", 0.0, 0.8333, 0.1678], ["Si", 0.0, 0.3333, 0.1678], ["C", 1.0, 0.5, 0.1816], ["C", 0.1667, 0.8333, 0.1816], ["C", 0.0, 0.0, 0.1816], ["C", 0.1667, 0.3333, 0.1816], ["C", 0.3333, 0.6667, 0.1816], ["C", 0.3333, 0.1667, 0.1816], ["C", 0.5, 0.5, 0.1816], ["C", 0.6667, 0.8333, 0.1816], ["C", 0.5, 1.0, 0.1816], ["C", 0.6667, 0.3333, 0.1816], ["C", 0.8333, 0.6667, 0.1816], ["C", 0.8333, 0.1667, 0.1816], ["Si", 1.0, 0.5, 0.2237], ["Si", 0.1667, 0.8333, 0.2237], ["Si", 0.0, 0.0, 0.2237], ["Si", 0.1667, 0.3333, 0.2237], ["Si", 0.3333, 0.6667, 0.2237], ["Si", 0.3333, 0.1667, 0.2237], ["Si", 0.5, 0.5, 0.2237], ["Si", 0.6667, 0.8333, 0.2237], ["Si", 0.5, 1.0, 0.2237], ["Si", 0.6667, 0.3333, 0.2237], ["Si", 0.8333, 0.6667, 0.2237], ["Si", 0.8333, 0.1667, 0.2237], ["C", 0.1667, 0.6667, 0.2377], ["C", 0.3333, 0.0, 0.2377], ["C", 0.1667, 0.1667, 0.2377], ["C", 0.3333, 0.5, 0.2377], ["C", 0.5, 0.8333, 0.2377], ["C", 0.5, 0.3333, 0.2377], ["C", 0.6667, 0.6667, 0.2377], ["C", 0.8333, 0.0, 0.2377], ["C", 0.6667, 0.1667, 0.2377], ["C", 0.8333, 0.5, 0.2377], ["C", 0.0, 0.8333, 0.2377], ["C", 0.0, 0.3333, 0.2377], ["H", 0.1667, 0.6667, 0.2615], ["H", 0.3333, 0.0, 0.2615], ["H", 0.1667, 0.1667, 0.2615], ["H", 0.3333, 0.5, 0.2615], ["H", 0.5, 0.8333, 0.2615], ["H", 0.5, 0.3333, 0.2615], ["H", 0.6667, 0.6667, 0.2615], ["H", 0.8333, 0.0, 0.2615], ["H", 0.6667, 0.1667, 0.2615], ["H", 0.8333, 0.5, 0.2615], ["H", 0.0, 0.8333, 0.2615], ["H", 0.0, 0.3333, 0.2615], ["N", 0.8301, 0.8201, 0.9115], ["N", 0.9403, 0.3515, 0.9129], ["O", 0.4259, 0.2689, 0.9203], ["Si", 0.6991, 0.0636, 0.7193], ["Si", 0.0198, 0.872, 0.8296], ["Si", 0.6054, 0.2726, 0.8444], ["Si", 0.0985, 0.5172, 0.906], ["N", 0.1538, 0.8599, 0.9595], ["N", 0.6549, 0.5328, 0.9122], ["Si", 0.4899, 0.6467, 0.6583], ["Si", 0.3938, 0.7248, 0.792], ["B", 0.7481, 0.6757, 0.8988], ["N", 0.8958, 0.4709, 0.7378], ["B", 0.0633, 0.6834, 0.8687], ["N", 0.1468, 0.5065, 0.7003], ["O", 0.5476, 0.0412, 0.6459], ["O", 0.5835, 0.2345, 0.7353], ["Si", 0.3981, 0.2749, 0.687], ["Si", 0.4245, 0.5586, 0.8451], ["N", 0.0098, 0.0771, 0.7519], ["N", 0.9631, 0.1242, 0.9104], ["N", 0.2776, 0.7917, 0.7944], ["N", 0.7037, 0.3597, 0.9588], ["N", 0.6734, 0.833, 0.9639], ["N", 0.0197, 0.0426, 0.6486], ["Si", 0.6942, 0.8142, 0.809], ["O", 0.7211, 0.1856, 0.6936], ["N", 0.7961, 0.1712, 0.7492], ["N", 0.6333, 0.1556, 0.8278], ["N", 0.1036, 0.3593, 0.7553], ["O", 0.4275, 0.8925, 0.8465], ["N", 0.3907, 0.673, 0.9635], ["Si", 0.1127, 0.1034, 0.7845], ["N", 0.6724, 0.3314, 0.6457], ["B", 0.9509, 0.2362, 0.8951], ["Si", 0.6591, 0.4807, 0.6591], ["N", 0.9774, 0.9953, 0.9634], ["N", 0.2113, 0.4632, 0.8229], ["Si", 0.8525, 0.3355, 0.9473], ["Si", 0.0577, 0.5855, 0.7196], ["N", 0.7157, 0.4503, 0.8334], ["N", 0.3114, 0.1885, 0.6518], ["Si", 0.8136, 0.8221, 0.9493], ["Si", 0.8231, 0.4368, 0.8076], ["N", 0.6445, 0.8126, 0.6489], ["Si", 0.9909, 0.6618, 0.6578], ["N", 0.8159, 0.6695, 0.9627], ["O", 0.354, 0.5773, 0.7728], ["N", 0.8423, 0.1801, 0.9623], ["Si", 0.9946, 0.1813, 0.6609], ["Si", 0.1621, 0.0225, 0.9527], ["B", 0.5302, 0.8164, 0.9534], ["O", 0.5212, 0.9775, 0.7217], ["N", 0.8257, 0.628, 0.6448], ["N", 0.1852, 0.6823, 0.9223], ["N", 0.8455, 0.1823, 0.6453], ["Si", 0.6938, 0.1877, 0.6588], ["N", 0.4991, 0.8077, 0.9187], ["N", 0.0026, 0.6698, 0.6941], ["O", 0.6032, 0.1343, 0.9113], ["Si", 0.5107, 0.5207, 0.7134], ["Si", 0.4415, 0.0776, 0.7272], ["O", 0.1301, 0.2851, 0.9633], ["N", 0.8624, 0.72, 0.7446], ["Si", 0.456, 0.1473, 0.9032], ["N", 0.5738, 0.4226, 0.6925], ["N", 0.0722, 0.5485, 0.868], ["O", 0.9863, 0.4766, 0.9644], ["Si", 0.9709, 0.0453, 0.716], ["N", 0.0092, 0.9955, 0.8556], ["Si", 0.9241, 0.0882, 0.8403], ["O", 0.7146, 0.7945, 0.7719], ["Si", 0.4975, 0.3987, 0.8942], ["Si", 0.978, 0.1546, 0.9486], ["Si", 0.5918, 0.9824, 0.8281], ["O", 0.7177, 0.3445, 0.781], ["N", 0.8441, 0.7693, 0.8172], ["N", 0.3213, 0.6311, 0.8285], ["N", 0.1115, 0.7783, 0.8424], ["O", 0.032, 0.7374, 0.8929], ["O", 0.1315, 0.8335, 0.6466], ["Si", 0.0424, 0.4086, 0.8444], ["Si", 0.4973, 0.9654, 0.9245], ["N", 0.3483, 0.9659, 0.9092], ["Si", 0.1648, 0.5162, 0.6621], ["N", 0.3465, 0.102, 0.6986], ["N", 0.9908, 0.1476, 0.803], ["O", 0.9409, 0.3898, 0.8159], ["N", 0.3313, 0.3773, 0.7094], ["Si", 0.6755, 0.5047, 0.9489], ["N", 0.1285, 0.9907, 0.9155], ["N", 0.5254, 0.6704, 0.6952], ["O", 0.2426, 0.4987, 0.9115], ["N", 0.5203, 0.512, 0.6437], ["N", 0.05, 0.9501, 0.7016], ["N", 0.5579, 0.862, 0.7983], ["O", 0.1385, 0.3505, 0.6463], ["O", 0.9252, 0.5973, 0.7938], ["N", 0.039, 0.2101, 0.6978], ["Si", 0.9348, 0.7705, 0.71], ["N", 0.7801, 0.9663, 0.7075], ["N", 0.1278, 0.955, 0.7953], ["O", 0.5958, 0.5757, 0.7444], ["N", 0.4188, 0.4653, 0.8728], ["N", 0.0299, 0.5331, 0.6452], ["N", 0.5754, 0.6332, 0.8236], ["O", 0.2602, 0.2746, 0.7858], ["Si", 0.163, 0.3645, 0.718], ["Si", 0.6971, 0.8148, 0.6859], ["Si", 0.2294, 0.4131, 0.7844], ["Si", 0.2698, 0.7849, 0.8323], ["Si", 0.1792, 0.0332, 0.673], ["Si", 0.2083, 0.8705, 0.7725], ["O", 0.5273, 0.4837, 0.9647], ["Si", 0.9498, 0.1887, 0.767], ["Si", 0.3328, 0.6606, 0.9283], ["O", 0.7916, 0.7368, 0.6907], ["O", 0.3312, 0.0088, 0.7545], ["Si", 0.9859, 0.9772, 0.8964], ["O", 0.7585, 0.6713, 0.8692], ["N", 0.5132, 0.9555, 0.9617], ["N", 0.9695, 0.2449, 0.862], ["N", 0.7434, 0.9638, 0.8353], ["B", 0.7213, 0.6988, 0.7545], ["Si", 0.1684, 0.8378, 0.9198], ["N", 0.5031, 0.2593, 0.8723], ["Si", 0.9361, 0.6252, 0.7592], ["Si", 0.7493, 0.3082, 0.7485], ["N", 0.3297, 0.6359, 0.6468], ["N", 0.1126, 0.7234, 0.747], ["Si", 0.7214, 0.6185, 0.8361]]}, "definitions": "The barrier for holes is the channel's valence edge less the insulator's, and that for electrons is the insulator's conduction edge less the channel's. By our own rule, the glass's valence edge passes over one filled level for every 20 anions, which in oxides usually puts it 0.2 to 0.7 eV under the highest, and with nitrogen can put it further. Its conduction edge passes over up to as many empty levels that are spread over fewer than ten atoms.", "run_times": ["r²SCAN and HSE06 on the channel's crystal (8 atoms): 8 s on 16 vCPUs (Intel Xeon).", "melt, quench and vibrations of the glass with PET-MAD, 6 runs (127 atoms): 2,430 to 2,977 s each on 4 vCPUs (AMD EPYC).", "r²SCAN relaxation of the glass in the DFT code, 5 runs (127 atoms): 113 to 867 s each on 16 vCPUs (AMD EPYC, Intel Xeon).", "levels of the glass in the DFT code, once with HSE06 and twice with dielectric-dependent PBE0, 5 runs (127 atoms): 139 to 190 s each on 16 vCPUs (AMD EPYC).", "r²SCAN relaxation of the glass in the DFT code, with no result: 272 s on 16 vCPUs (AMD EPYC).", "melt and quench of the insulator on the channel with PET-MAD, 10 runs (299 atoms): 1,435 to 1,891 s each on 16 vCPUs (AMD EPYC, Intel Xeon).", "r²SCAN relaxation of the stack in the DFT code, 10 runs (395 atoms): 134 to 508 s each on 16 vCPUs (AMD EPYC, Intel Xeon)."]}